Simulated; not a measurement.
{"formula": "GaAl2P3", "space_group": "Cc", "property": "electronic permittivity and Born charges", "method": {"name": "HSE06 perturbation theory, with the ions held, on the structure from r²SCAN", "program": "dft", "known_error": "In our tests of HSE06 on 19 crystals without moments, the electronic permittivity was typically 2% from the measured one, and at worst 35% too low."}, "notes": ["The indices and the reflectance, at normal incidence, hold well below the gap and above the vibrations, and the polarisability is by Clausius and Mossotti's relation. A single permittivity is a mean over directions, and the single index and the reflectance follow from the mean electronic permittivity. The principal indices are listed lowest first, and the birefringence is their spread.", "Tensors have x along a and y in the plane of a and b, and a Born tensor is that of the atom at its site's listed position, with a row for each direction of the field. An element's sites are numbered in the structure's order.", "The structure's stability wasn't tested in HSE06.", "The remaining notes are on the crystal's structure and ground state.", "The gap in r²SCAN is typically 20 to 30% too narrow, by our tests."], "values": {"electronic_permittivity": 7.76, "refractive_index": 2.78, "principal_refractive_indices": [2.784, 2.785, 2.786], "birefringence": 0.002, "reflectance_below_the_gap": 0.222, "electronic_polarisability_Å3_per_formula_unit": 20.3, "electronic_permittivity_tensor": [[7.75, 0, 0], [0, 7.75, 0], [0, 0, 7.76]], "born_charges_e": [{"site": "Ga", "mean": 2.25, "tensor": [[2.26, 0.01, -0.01], [0.01, 2.24, 0.07], [-0.02, -0.07, 2.26]]}, {"site": "Al1", "mean": 2.23, "tensor": [[2.25, -0.09, -0.03], [0.12, 2.23, 0.09], [-0.04, -0.1, 2.22]]}, {"site": "Al2", "mean": 2.23, "tensor": [[2.22, 0.1, 0.06], [-0.11, 2.26, -0.01], [0.06, 0.02, 2.22]]}, {"site": "P1", "mean": -2.21, "tensor": [[-2.24, 0.03, -0.03], [0.03, -2.19, -0.01], [0, -0.05, -2.19]]}, {"site": "P2", "mean": -2.25, "tensor": [[-2.27, 0.02, 0.02], [0.04, -2.24, 0.02], [0.02, -0.04, -2.25]]}, {"site": "P3", "mean": -2.26, "tensor": [[-2.22, -0.01, 0], [0.01, -2.29, 0.02], [-0.03, 0, -2.26]]}]}, "structure": {"cell": {"a": 6.702, "b": 11.606, "c": 6.701, "beta": 109.48}, "sites": [["Ga", "4a", 0, 0.0831, 0], ["Al", "4a", 0.0002, 0.2498, 0.5001], ["Al", "4a", 0.4997, 0.0833, 0.5], ["P", "4a", 0.3749, 0.4168, 0.1252], ["P", "4a", 0.3752, 0.2502, 0.6251], ["P", "4a", 0.3749, 0.0834, 0.125]], "relaxed_in": "r²SCAN", "starting_structure": "a calculated one from the Alexandria database"}, "ground_state": {"method": "r²SCAN", "program": "dft", "energy_above_hull_meV_per_atom": 3, "magnetic_order": "none"}, "notes_on_the_results": {"notes": ["The field's k-mesh was a little too coarse. So the response is corrected by two thirds of the change that r²SCAN shows from that mesh to a converged one, since HSE06's electronic permittivity changed by about that share in our tests. Uncorrected, its mean is 7.70."]}, "run_times": {"this_property": ["HSE06 single point (12 atoms, 3×3×3 k-mesh): 23 s on 16 vCPUs (AMD EPYC).", "HSE06 DFPT permittivity and Born charges with their ground state, 2 runs (12 atoms): 12 min (3×3×3 k-mesh) and 49 min (84 k-points) on 16 vCPUs (AMD EPYC).", "r²SCAN DFPT permittivity and Born charges with their ground state, 3 runs (12 atoms): from 41 s (3×3×3 k-mesh) to 53 s (4×4×4 k-mesh, 6×6×6 k-mesh for the field's response in a reduced basis) on 16 vCPUs (AMD EPYC), summing to 2.3 min.", "Together these used 17 vCPU-hours."]}}